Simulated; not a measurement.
{"subject": "Diffusion of one Co adatom on monolayer 1T-HfS₂", "series": ["Adatoms on monolayer 1T-HfS₂, in which the adatom changes", "Co adatoms on free-standing monolayers, in which the monolayer changes"], "substrate": "The cell has Hf₁₆S₃₂ and one adatom, in 14.53 × 14.53 Å at 60°, and is 18.4 Å high. The sheet is free-standing, with no atom held, and its unstrained r²SCAN+rVV10 lattice constant is 3.634 Å. The clean slab was relaxed in each semilocal method, also from one random shake, which found nothing lower by over 0.02 eV.", "method": {"r²SCAN+rVV10": "Plane-wave PAW in the DFT code, with a cutoff of 510 eV (the middle of a smooth one), 2 × 2 k-points centred on Γ, Gaussian smearing of 0.01 eV extrapolated to zero, and a dipole correction. Spin is collinear, with a free moment. Each site and saddle is converged to 0.03 eV/Å on DFT's own forces, and each saddle's DFT curvature along its path is negative or nearly zero, unless a doubt says otherwise. Forces had an SCF tolerance of 1e-6 eV an atom, which is looser than the default. Each energy had the default, and the program's search for lower electronic states.", "rev-vdW-DF2": "Converged in the same way at its own lattice constant (-0.1%), with a cutoff of 420 eV. Its points began at r²SCAN+rVV10's, and it had no search of its own for other sites or paths.", "PBEsol": "Converged in the same way at its own lattice constant (-1.0%), with a cutoff of 420 eV. Its points began at r²SCAN+rVV10's, and it had no search of its own for other sites or paths.", "HSE06+D3(BJ)": "Single points on r²SCAN+rVV10's structures, at 420 eV, with the search for lower electronic states. D3 has its published weights, under which its coefficients can jump along a path, so the barriers are HSE06's without it. Only each route's highest saddle was repeated.", "search": "The learned potential PET-OMat-S v1.0.0, corrected to this case's 39 r²SCAN+rVV10 points, proposed the structures. From 8 unlike places it found 2 sites and traced 2 paths between sites. Exchange with the surface's atoms isn't covered. Every energy here is DFT's, but which sites a saddle joins, and the stability of each point in other directions, rest on that corrected potential.", "left_out": "The energies have no zero-point or thermal part, and no spin–orbit coupling. The cell is neutral, and the surface has no defects but those named."}, "known_errors": ["Against 87 measured barriers on flat faces, mostly of metals, r²SCAN+rVV10's median error is 26% (0.08 eV), more often too high than too low, which misses our mark of 20%. Between cases that share an adatom or a substrate and differ by over 0.1 eV, it has the right order in 169 of 186 pairs, with a mean error of 47% of the mean difference. The measurements have errors too, and those of different laboratories sometimes differ severalfold. Only 9 of them aren't on metals (Ge(001), Si(001), TiO2(110), graphene), and there the median error is 31% (0.09 eV), or 26% in PBEsol.", "Against 26 measured adsorption energies of metal atoms, nearly all on metals, r²SCAN+rVV10's median error is 26% (0.53 eV; always guessing the measured median gives 15%), and it binds too strongly in 21. That misses our mark of 10%.", "A harder search from other starts, begun on another potential, was made for 10 random cases of this sort. It changed 1 of 8 barriers by over 0.03 eV (+0.03 eV), and 1 more had a value in only one of the searches. Rearranged structures are only met by chance, and it met one over 0.1 eV below the usual search's lowest in none of those cases. In one its lowest site was 0.4 eV (15%) higher.", "In 5 random cases on sheets, a wider cell changed barriers by a mean of 0.01 eV (2% of their mean size) and at most 0.02 eV, and adsorption energies by a mean of 0.03 eV (1% of their mean size) and at most 0.08 eV. In 1 case the larger cell gave no barrier."], "meanings": "An adsorption energy is from the clean slab and the free atom, and is negative where the atom binds. A barrier for hopping is the highest saddle on the lowest route that was found from the adatom's lowest site to a copy of it, less that site's energy. A structure counts as rearranged, and not as a site, if an atom of the slab has left its place, or if the adatom lies over 2 Å below where it would touch the slab from above (by covalent radii).", "doubts": ["Some of these results are doubtful; see the notes after them."], "energies_eV": {"barrier for hopping, in the easiest direction": {"r²SCAN+rVV10": 0.85, "rev-vdW-DF2": 1.029, "PBEsol": 1.217, "HSE06": 0.452}, "adsorption energy": {"r²SCAN+rVV10": -3.544, "rev-vdW-DF2": -3.987, "PBEsol": -4.853, "HSE06+D3(BJ)": -2.586}}, "agreement_between_methods": ["The barrier for hopping spans 0.765 eV among these 4 methods, or 86% of their mean size.", "The adsorption energy spans 2.267 eV among these 4 methods, or 61% of their mean size.", "They agree on the sign of each energy that more than one of them gives."], "rates_per_second": {"about": "At 25, 100, 250 and 400 °C, for crossing one copy of that saddle from the site that its barrier counts from, by transition-state theory with no tunnelling or recrossing. Every method takes r²SCAN+rVV10's prefactors, which treat the adatom alone, on a held slab, as a quantum harmonic oscillator. The prefactors haven't been checked against measurements, and an error of 0.1 eV in a barrier changes a rate 49-fold at 25 °C and 5.6-fold at 400 °C.", "hopping, in the easiest direction": {"prefactor": "5.4e12, 5.4e12, 5.4e12, 5.3e12 (from vibrations of 4.9, 6.5 and 6.8 THz at the site, and 5.1 and 8.0 THz across the saddle)", "r²SCAN+rVV10": "2.3e-2, 1.8e1, 3.5e4, 2.3e6", "rev-vdW-DF2": "2.2e-5, 6.8e-2, 6.5e2, 1.1e5", "PBEsol": "1.5e-8, 2.0e-4, 1.0e1, 4.1e3", "HSE06": "1.2e5, 4.2e6, 2.4e8, 2.2e9", "fastest_over_slowest": "8.5e12, 2.1e10, 2.3e7, 5.3e5"}}, "routes_in_r²SCAN+rVV10": {"barrier for hopping, in the easiest direction": "Routes of this height span the whole plane. On the corrected potential one of them has 2 moves, of 2.1 and 2.1 Å, and advances by (3.6, 0.0) Å."}, "sites_and_saddles_in_r²SCAN+rVV10": {"lowest site": {"place": "the site above a chalcogen of the lower plane", "nearest_neighbours_A": "2 S at 2.17, 1 S at 2.19, 1 Hf at 2.79, 2 Hf at 2.81", "height_over_the_clean_slab's_outermost_atom_A": 0.42, "most_displaced_atom_of_the_slab": "S, by 0.07 Å", "adatom's_Bader_charge_e": 0.39, "adatom's_Hirshfeld_moment_muB": 1.28, "cell's_moment_muB": 1.0, "highest_filled_and_lowest_empty_level_at_the_sampled_k_points_from_the_vacuum_eV": {"r²SCAN+rVV10": [-5.42, -4.93], "HSE06+D3(BJ)": [-5.59, -4.73]}, "atoms_around_the_adatom_A": "Co 0.00 0.00 0.00; S -1.87 -1.05 -0.38; S 1.87 -1.05 -0.38; S 0.00 2.16 -0.37; Hf 0.00 -2.05 -1.90; Hf 1.81 1.07 -1.87; Hf -1.81 1.07 -1.87; S 0.00 0.04 -3.37; S 0.00 -4.15 -0.43"}, "saddle of the hop": {"energy_over_the_lowest_site_eV": 0.85, "place": "1.0 Å from the site above Hf", "nearest_neighbours_A": "2 S at 2.15, 1 Hf at 2.68", "height_over_the_clean_slab's_outermost_atom_A": 0.91, "most_displaced_atom_of_the_slab": "S, by 0.14 Å", "adatom's_Bader_charge_e": 0.63, "adatom's_Hirshfeld_moment_muB": 1.92, "cell's_moment_muB": 2.5, "adatom's_rough_share_of_the_motion_along_the_path": 0.92, "atoms_around_the_adatom_A": "Co 0.00 0.00 0.00; S 1.96 0.04 -0.90; S -1.96 0.04 -0.90; Hf 0.00 -1.05 -2.47; S 0.00 -3.05 -0.89; S 0.00 3.10 -0.88; Hf 1.84 2.17 -2.40; Hf -1.84 2.17 -2.40; S 0.00 1.09 -3.79"}, "other site 1": {"energy_over_the_lowest_site_eV": 0.328, "place": "the site above Hf", "nearest_neighbours_A": "3 S at 2.25, 1 Hf at 2.56", "height_over_the_clean_slab's_outermost_atom_A": 0.82, "most_displaced_atom_of_the_slab": "Hf, by 0.31 Å", "adatom's_Bader_charge_e": 0.65, "adatom's_Hirshfeld_moment_muB": 1.88, "cell's_moment_muB": 2.5, "atoms_around_the_adatom_A": "Co 0.00 0.00 0.00; S 1.80 1.04 -0.84; S -1.80 1.04 -0.84; S 0.00 -2.08 -0.84; Hf 0.00 0.00 -2.56; S 3.61 -2.08 -0.80; S -3.61 -2.08 -0.81; S 0.00 4.17 -0.81"}}, "clean_surface": {"band_edges_on_a_Γ_centred_3x3_mesh_from_the_vacuum_eV": {"r²SCAN+rVV10": [-6.71, -5.08], "HSE06+D3(BJ)": [-7.02, -4.89]}, "the_same_at_the_k_points_of_the_adatom's_runs,_which_can_miss_the_edges": {"r²SCAN+rVV10": [-6.71, -5.08], "HSE06+D3(BJ)": [-7.02, -4.89]}}, "free_atom": {"moment_muB": {"r²SCAN+rVV10": 3.0, "rev-vdW-DF2": 3.0, "PBEsol": 3.0, "HSE06+D3(BJ)": 3.0}}, "notes_on_the_results": {"doubts": ["In r²SCAN+rVV10 the saddle of the hop and other site 1 have partly filled or nearly touching levels, so the energy and moment there may depend on the cell and the k-mesh, and no polaron was sought.", "For the saddle of the hop, the program warned in HSE06+D3(BJ) of excitonic instability.", "For the saddle of the hop, the program warned in HSE06+D3(BJ) that the state's uneven filling of the k-points may be an artefact of exact exchange.", "In HSE06+D3(BJ) the saddle of the hop has partly filled or nearly touching levels, so the energy and moment there may depend on the cell and the k-mesh, and no polaron was sought.", "In r²SCAN+rVV10 and HSE06+D3(BJ) the spin differs between a site and its saddle. The barrier assumes that it changes freely, and a crossing of the two states elsewhere on the path could lie higher."]}, "run_times": ["r²SCAN+rVV10 scan of a sheet's lattice constant in the DFT code (3 atoms): 15 s on 8 vCPUs (AMD EPYC).", "r²SCAN+rVV10 relaxation of a clean slab (48 atoms): 100 s on 16 vCPUs (AMD EPYC).", "search for sites and paths on the learned potential PET-OMat-S v1.0.0 (49 atoms): 93 s on 8 vCPUs (AMD EPYC).", "r²SCAN+rVV10 single points that steer the search in the DFT code, 4 runs (49 atoms): 104 to 852 s each on 16 vCPUs (AMD EPYC, Intel Xeon).", "search for sites and paths on the learned potential PET-OMat-S v1.0.0, corrected to the DFT points so far, 3 runs (49 atoms): 92 to 174 s each on 8 vCPUs (AMD EPYC).", "r²SCAN+rVV10 points that settle a minimum, and its search for lower states, in the DFT code, 3 runs (49 atoms): 472 to 3,047 s each on 16 vCPUs (Intel Xeon, Intel Xeon 6975P-C).", "r²SCAN+rVV10 points that settle a saddle, and its search for lower states, in the DFT code (49 atoms): 1,164 s on 16 vCPUs (Intel Xeon).", "r²SCAN+rVV10 single point of a clean slab, with the search for lower states, in the DFT code (48 atoms): 133 s on 16 vCPUs (AMD EPYC).", "r²SCAN+rVV10 states of a free atom in the DFT code (1 atoms): 152 s on 8 vCPUs (AMD EPYC).", "r²SCAN+rVV10 single point of a clean slab, for its band edges, in the DFT code (48 atoms): 9 s on one H200.", "r²SCAN+rVV10 single points for the adatom's vibrations in the DFT code, 2 runs (49 atoms): 324 to 1,036 s each on 16 vCPUs (AMD EPYC, Intel Xeon).", "rev-vdW-DF2 scan of a sheet's lattice constant in the DFT code (3 atoms): 22 s on 8 vCPUs (AMD EPYC).", "rev-vdW-DF2 relaxation of a clean slab, 2 runs (48 atoms): 21 to 74 s each on 16 vCPUs (AMD EPYC).", "rev-vdW-DF2 single point of a clean slab, with the search for lower states, in the DFT code (48 atoms): 48 s on 16 vCPUs (AMD EPYC).", "rev-vdW-DF2 states of a free atom in the DFT code (1 atoms): 109 s on 8 vCPUs (AMD EPYC).", "rev-vdW-DF2 points that settle a minimum, and its search for lower states, in the DFT code (49 atoms): 509 s on 16 vCPUs (Intel Xeon).", "rev-vdW-DF2 points that settle a saddle, and its search for lower states, in the DFT code (49 atoms): 388 s on 16 vCPUs (Intel Xeon 6975P-C).", "PBEsol scan of a sheet's lattice constant in the DFT code (3 atoms): 12 s on 8 vCPUs (AMD EPYC).", "PBEsol relaxation of a clean slab, 2 runs (48 atoms): 11 to 49 s each on 16 vCPUs (AMD EPYC).", "PBEsol single point of a clean slab, with the search for lower states, in the DFT code (48 atoms): 43 s on 16 vCPUs (AMD EPYC).", "PBEsol states of a free atom in the DFT code (1 atoms): 26 s on 8 vCPUs (AMD EPYC).", "PBEsol points that settle a minimum, and its search for lower states, in the DFT code (49 atoms): 330 s on 16 vCPUs (Intel Xeon).", "PBEsol points that settle a saddle, and its search for lower states, in the DFT code (49 atoms): 384 s on 16 vCPUs (Intel Xeon 6975P-C).", "HSE06+D3(BJ) single point of a clean slab, with the search for lower states, in the DFT code (48 atoms): 32 s on one H200.", "HSE06+D3(BJ) states of a free atom in the DFT code (1 atoms): 49 s on 8 vCPUs (AMD EPYC).", "HSE06+D3(BJ) single point of a clean slab, for its band edges, in the DFT code (48 atoms): 13 s on one H200.", "HSE06+D3(BJ) single points, with the search for lower states, in the DFT code (49 atoms): 82 s on one H100."]}